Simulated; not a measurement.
{"formula": "RhGeTe3", "space_group": "R-3", "property": "point defect", "of": {"defect": "I on Te's site"}, "method": {"name": "r²SCAN+rVV10 supercell at one k-point, searched from several starting structures in PBEsol, corrected for its size, and set against HSE06's band edges", "program": "VASP 6.6.1, with our DFT code for the band edges and the permittivity, and pydefect 0.10.1 for the correction"}, "notes": ["Charges from +1 to −1 were calculated, in a supercell of 50 atoms whose images lie 10.3 Å apart. There, at one mean-value k-point, away from Γ, VASP relaxed eleven defect structures with PBEsol, and then, with r²SCAN+rVV10, the best at each charge that the defect held. A relaxation stops, often at its first step in the second functional, once it is predicted to gain under 4 meV more in the first or 8 meV in the second, and that gain is counted. One that runs out of steps may have up to 50 meV left. The size correction (after Kumagai and Oba) uses a static permittivity of 12 to 21 by axis.", "I₂ is taken as no richer than at 1000 K and 1 bar, and all else is at 0 K.", "The remaining notes are on the crystal's structure and ground state.", "With spin–orbit coupling a gap in r²SCAN+rVV10 is usually too narrow, so it needn't be nearer the real one than the gap without."], "caution": "Some of these results are doubtful; see the notes after them.", "values": {"host_band_gap_eV": 0.6, "stable_charges": [1, 0, -1], "transition_levels": [{"charges": "+1/0", "above_valence_band_eV": 0.54, "below_conduction_band_eV": 0.06}, {"charges": "0/-1", "above_valence_band_eV": 0.56, "below_conduction_band_eV": 0.04}], "formation_energy_with_fermi_level_at_valence_band_top_eV": {"+1": 1.41, "0": 1.94, "-1": 2.5}, "formation_energy_with_fermi_level_in_mid_gap_eV": 1.7, "growth_for_these_energies": {"favours_the_defect": "most", "chemical_potentials_from_elements_at_0_K_eV": {"I": -1.06, "Te": 0.0}, "in_equilibrium_with": ["the phases into which the crystal would decompose, in its place", "I₂ gas at 1000 K and 1 bar", "solid GeTe from Alexandria", "solid Rh₃Te₈ from the Materials Project", "solid Rh₂Ge₃Te₃ from our own calculations"]}, "unpaired_electrons": {"+1": 0, "0": 1, "-1": 0}}, "structure": {"cell": {"a": 6.815, "c": 19.986}, "sites": [["Rh", "6c", 0, 0, 0.1652], ["Ge", "6c", 0, 0, 0.4403], ["Te", "18f", 0.0042, 0.3801, 0.4192]], "relaxed_in": "r²SCAN+rVV10", "starting_structure": "a calculated one from the Alexandria database"}, "ground_state": {"method": "r²SCAN+rVV10", "program": "our DFT code", "energy_above_hull_meV_per_atom": 26, "magnetic_order": "none"}, "notes_on_the_results": {"notes": ["Aligned by the mean electrostatic potential, HSE06's valence-band top lies 0.14 eV below r²SCAN+rVV10's, and its conduction-band bottom 0.16 eV above r²SCAN+rVV10's, whose gap is 0.30 eV with the supercell's settings. These values leave out spin–orbit coupling, which narrows the ground state's gap by 0.20 eV. Unless it is said below, a deep level stays put while those edges move, so its depth changes by that edge's shift.", "At a charge of +1, it has 1 Ge at 2.71 Å and 2 Rh at 2.76 Å, where Te had 1 Ge at 2.61 Å and 2 Rh at 2.68 Å. At a charge of 0, with one unpaired electron and 60% of the atoms' spin on two Te, one Ge and one I, it has 2 Rh at 2.71 Å and 1 Ge at 2.85 Å, where Te had 1 Ge at 2.61 Å and 2 Rh at 2.68 Å. At a charge of −1, it has 2 Rh at 2.69 Å and 1 Ge at 2.99 Å, where Te had 1 Ge at 2.61 Å and 2 Rh at 2.68 Å, and lies 0.3 Å off the site, and 2 Ge atoms have moved 0.6 to 0.7 Å off their sites.", "These energies put the crystal 26 meV per atom above its competing phases of other formulas, which is within the functional's error, so it is taken as level with them, which narrows the chemical potentials' range or fixes them.", "The level (0/−1) lies inside r²SCAN's own conduction band, and would leave the gap if it moved with that edge to HSE06's. The level (0/−1) lies so near the conduction-band bottom that the charge −1 may not be stable. The charge 0 is stable by only 0.01 eV, which is within this method's error, so it may not be stable at all. Only the nearest neighbours are listed, so longer bonds may be left out.", "The remaining notes are on the crystal's structure and ground state.", "In r²SCAN+rVV10, a gap as narrow as this crystal's is often half the real one, or less."], "on_the_method": {"known_error": "Twenty donors' levels were 0.15 eV from measured ones on average, but the seven deeper than 0.1 eV were 0.4 off and the worst 1.4; formation energies were 0.5 eV off for Schottky and Frenkel pairs, nearly all in halides, and a like calculation of neutral oxygen vacancies was 0.8 eV off."}}, "run_times": {"this_property": ["Our DFT code, r²SCAN single point, 2 runs (10 atoms): 9 s (50 k-points) and 17 s (196 k-points) on 4 vCPUs (AMD EPYC).", "Our DFT code, r²SCAN single point with band energies (10 atoms, 98 k-points, bands at 91 k-points): 9 s on 16 vCPUs (AMD EPYC).", "Our DFT code, r²SCAN single point with band energies, 4 runs (10 atoms, 98 k-points): from 13 s (bands at 15 k-points) to 21 s (bands at 45 k-points) on 4 vCPUs (AMD EPYC), summing to 65 s.", "Our DFT code, HSE06 single point with band energies (10 atoms, 4×4×4 k-mesh, bands at 3 k-points): 2.5 min on 16 vCPUs (Intel Xeon).", "Our DFT code, HSE06 single point (10 atoms, 4×4×4 k-mesh): 84 s on 16 vCPUs (Intel Xeon).", "Our DFT code, r²SCAN single point with band energies (10 atoms, 81 k-points, bands at 4 k-points): 15 s on 4 vCPUs (Intel Xeon).", "Our DFT code, r²SCAN DFPT Γ-point phonons, permittivity and Born charges with their ground state (10 atoms, 196 k-points, further k-points of its own for the field's response): 5.4 min on 16 vCPUs (Intel Xeon).", "pydefect, finite-size charge corrections, 10 runs: 2 s each on 4 vCPUs (AMD EPYC), summing to 20 s.", "Its runs, timed or not, include those on the perfect crystal, and any on an element, but not those behind its hull of competing phases."]}}